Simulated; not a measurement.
{"formula": "La4CoCd", "space_group": "F-43m", "property": "plasma frequency and Fermi velocity", "method": {"name": "r²SCAN", "program": "The DFT code and BoltzTraP2 26.3.1", "known_error": "In our tests on 28 metals, its plasma frequencies missed the measured ones by 13% in the median and were mostly too high, most of all in the magnets Fe and FeSn, at 1.7 and 2.6 times the measured."}, "notes": ["BoltzTraP2 interpolated the bands from 45 irreducible k-points. The sums over the Fermi surface are at 300 K, without spin–orbit coupling. The plasma frequency is Drude's, unscreened. All electrons are taken to have one mean free path λ, which isn't calculated. Correlations that make electrons heavier are left out.", "The remaining notes are on the crystal's structure and ground state.", "r²SCAN puts the magnetic metals Cr, Fe and Co too low in energy beside many of their compounds, so one that has been made can seem unstable, most of all where that element is among its competing phases."], "structure": {"cell": {"a": 14.067}, "sites": [["La", "16e", 0.0953, 0.0953, 0.0953], ["La", "24f", 0.3087, 0, 0], ["La", "24g", 0.5606, 0.25, 0.25], ["Co", "16e", 0.8896, 0.8896, 0.8896], ["Cd", "16e", 0.3276, 0.3276, 0.3276]], "relaxed_in": "r²SCAN", "starting_structure": "a calculated one from the Materials Project"}, "values": {"plasma_frequency_eV": 1.37, "rms_fermi_velocity_1e5_m_per_s": 1.64, "resistivity_times_mean_free_path_1e-16_ohm_m2": 45.6}, "ground_state": {"method": "r²SCAN", "program": "dft", "energy_above_hull_meV_per_atom": 5, "magnetic_order": "none"}, "notes_on_the_results": {"notes": ["On their own k-mesh, these sums have 0.77 states per eV and atom at the Fermi level."]}, "run_times": {"this_property": ["r²SCAN single point with band energies, 5 runs (24 atoms, 4×4×4 k-mesh): from 31 s (bands at 10 k-points) to 4.7 min (bands at 320 k-points) on 16 vCPUs (AMD EPYC), summing to 11 min.", "BoltzTraP2, band interpolation and Boltzmann transport, 3 runs (24 atoms): from 4 s (15 bands, 10 irreducible k-points) to 4 s (16 bands, 45 irreducible k-points) on 4 vCPUs (AMD EPYC), summing to 12 s.", "Together these used 3.0 vCPU-hours."]}}